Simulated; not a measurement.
{"formula": "PaO2F", "space_group": "P3m1", "property": "relaxed structure and formation energy", "method": {"name": "r²SCAN", "program": "dft", "known_error": "On compounds of Pa to Cm in our tests, with or without rVV10, it missed over 50 measured formation enthalpies by 0.07 to 0.08 eV per atom and 147 volumes by 2.2% on average. Its competing phases and elements may have used any of our builds. Put on one zero, their energies agreed within 0.13 meV per atom in nine of ten, but about one magnetic run in fifty ended in another state."}, "notes": ["A learned potential took the relaxation's first steps, and DFT finished it. No distortion of lower symmetry was looked for, except any that an order of spins or orbitals brings, so the crystal may be unstable against one.", "The values with spin–orbit coupling rest on a further run, with no atom moved. All the others leave it out. With Pa to Cm we haven't tested the coupling's effect on the formation energy against measurement, and it can differ much between functionals and between programs.", "The hull is built from a list of measured and predicted phases of these elements, in the same method. Most of those were relaxed by a learned potential and then loosely by DFT, which in a few left the potential's cell as it was.", "In our tests the cohesive energies of Th to Cm missed by up to 1 eV per atom.", "A label such as O1 counts that element's sites, in the structure's order.", "The formation energy is relative to tetragonal Pa, O₂ molecules and F₂ molecules.", "Few compounds of Pa have been made, so a missing competing phase is likelier than usual.", "Protactinium has no stable isotope, so this crystal is radioactive.", "Where empty 5f levels set the gap, that in r²SCAN can be far narrower than a hybrid functional's, and we haven't tested it against measurement.", "With spin–orbit coupling a gap in r²SCAN is usually too narrow, so it needn't be nearer the real one than the gap without."], "values": {"formation_energy_eV_per_atom": -3.869, "energy_above_hull_meV_per_atom": 58, "cohesive_energy_eV_per_atom": 7.1, "band_gap_eV": 3.3, "gap_is_direct": false, "least_direct_gap_eV": 3.61, "density_g_per_cm3": 8.18, "volume_Å3_per_atom": 14.31, "magnetic_order": "none", "formation_energy_with_spin_orbit_eV_per_atom": -3.89, "band_gap_with_spin_orbit_eV": 2.91, "least_direct_gap_with_spin_orbit_eV": 3.21, "dimensions_of_bonding": 3, "is_polar": true, "nearest_neighbours_Å": {"Pa–O": 2.07, "Pa–F": 2.38}, "neighbours": {"Pa": "5 O (1 at 2.07, 1 at 2.10 and 3 at 2.31 Å) and 3 F at 2.38 Å", "O1": "2 Pa at 2.07 and 2.10 Å (180° apart)", "O2": "3 Pa at 2.31 Å", "F": "3 Pa at 2.38 Å"}, "shortest_distances_of_other_pairs_Å": {"Pa–Pa": 3.98}, "lowest_mixture_of_other_formulas": [{"formula": "Pa3O7F", "space_group": "Cmmm", "share_of_atoms": 0.688, "formation_energy_eV_per_atom": -3.89, "structure_is_from": "Alexandria"}, {"formula": "PaOF3", "space_group": "P2_12_12_1", "share_of_atoms": 0.312, "formation_energy_eV_per_atom": -4.008, "structure_is_from": "our own calculations"}], "energy_above_that_mixture_meV_per_atom": 58}, "structure": {"cell": {"a": 3.981, "c": 4.171}, "sites": [["Pa", "1a", 0, 0, 0], ["O", "1a", 0, 0, 0.4972], ["O", "1b", "1/3", "2/3", 0.0662], ["F", "1c", "2/3", "1/3", 0.853]], "relaxed_in": "r²SCAN", "before_relaxation": {"source": "a calculated one from the Alexandria database", "space_group": "P3m1", "cell": {"a": 4.006, "c": 4.192}, "sites": [["Pa", "1a", 0, 0, 0], ["O", "1a", 0, 0, 0.4974], ["O", "1b", "1/3", "2/3", 0.0644], ["F", "1c", "2/3", "1/3", 0.8551]]}}, "notes_on_the_results": {"notes": ["Through its 5 O and 3 F, Pa shares edges with 6 Pa, and corners with 2 Pa.", "Another structure of this formula, one from our own calculations in space group P2_1/m, lies 58 meV per atom below the crystal. That structure has a formation energy of −3.927 eV per atom and 14.7 Å³ per atom, and is listed with 8 atoms in its primitive cell. On its own mesh of k-points, that structure's gap is 3.5 eV in r²SCAN.", "No moments survive from a start with parallel spins.", "The band gap is indirect, from Γ to L. The least direct gap lies at a point near k = (0.09, 0.09, 0). Here k is in the reciprocal axes of the conventional cell."]}, "run_times": {"relaxation_and_ground_state": ["The learned potential PET-MAD, first guess at the structure, which DFT may not use (4 atoms): 19 s on 4 vCPUs (AMD EPYC).", "r²SCAN single point, 3 runs (4 atoms): from 2 s (5×5×5 k-mesh) to 6 s (900 k-points) on 4 vCPUs (AMD EPYC), summing to 12 s.", "r²SCAN relaxation (4 atoms, 180 k-points, 6 steps): 7 s on 4 vCPUs (AMD EPYC).", "r²SCAN single point with band energies, 3 runs (4 atoms, 180 k-points): from 5 s (bands at 33 k-points) to 7 s (bands at 121 k-points) on 4 vCPUs, summing to 18 s.", "r²SCAN+SOC single point with band energies, 2 runs (4 atoms, 5×5×5 k-mesh): 3 s (bands at 11 k-points) and 9 s (with a search for the band edges over many further k-points) on 4 vCPUs.", "Together these used 4.5 vCPU-minutes."]}}